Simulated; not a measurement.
{"formula": "YbOCl", "space_group": "R-3m", "property": "one free layer's structure and bands, and the energy to peel it off the crystal", "method": {"name": "r²SCAN+rVV10, with HSE06 for the gap that is marked so", "program": "dft", "known_error": "Layers with moments or a Hubbard U are all but untested against measurement, and in our tests of r²SCAN+rVV10 on others its exfoliation energies lay within the wide scatter of measurements for three crystals and 35% under the one measurement for a fourth, the gaps of 11 monolayers were on average a fifth narrower than tunnelling spectra give on a substrate (which itself narrows them), and the ionisation energies of three dichalcogenides were within 0.15 eV of the usual values on a substrate, so that with the narrow gaps their affinities came out 0.4 to 0.6 eV too large, while wide-gap BN's ionisation energy was 1.5 eV too small. Those tests were all without HSE06."}, "notes": ["Here k is in the reciprocal vectors of the layer's cell.", "The f electrons may fill other orbitals in each run in HSE06 or with spin–orbit coupling, which isn't checked, so those gaps are less sure.", "The layer's other figures leave out spin–orbit coupling.", "The free layer keeps the order of spins that it has within the crystal, and no other was tried.", "The shortest contact between the crystal's layers is Cl–Cl.", "The layer was relaxed with about 14 Å of vacuum between its images, keeping its symmetry, and wasn't tested for distortions or unstable vibrations. Its cell is converged to about 0.3% by its stress, with any steps made between relaxations in fixed cells.", "The space group and the ground state are the bulk crystal's, as are the sizes of the errors in the later notes, though their warnings about the method hold for the layer too.", "The remaining notes are on the crystal's structure and ground state.", "r²SCAN binds trivalent Yb too weakly, by about 0.6 eV for each Yb atom beyond its usual error, and divalent YbCl₂ by 0.4, in our tests against measurement. It also puts Yb's filled 4f levels too high, which narrows the gap of a compound of divalent Yb or closes it.", "Beside the open 4f shell of trivalent Ce, Eu or Yb, the gap in r²SCAN+rVV10 usually opens at the 4f levels, and was 4 to 8 times too narrow in our tests on five oxides.", "r²SCAN+rVV10 can choose the wrong magnetic order, or give one to a crystal that really has none."], "caution": "Some of these results are doubtful; see the notes after them.", "structure": {"free_layer": {"layer_group_in_its_standard_setting": "p-3m1", "cell": {"a": 3.71, "b": 3.71, "gamma": 120.0}, "columns": ["element", "x", "y", "height_Å", "moment_within_its_sphere_μB"], "atoms": [["Yb", 0.6667, 0.3333, -1.405, 0.93], ["Yb", 0.3333, 0.6667, 1.405, 0.93], ["O", 0.3333, 0.6667, -0.83, 0.04], ["O", 0.6667, 0.3333, 0.83, 0.04], ["Cl", 0.0, 0.0, -3.109, 0.02], ["Cl", 0.0, 0.0, 3.109, 0.02]], "relaxed_in": "r²SCAN+rVV10"}, "bulk_crystal": {"cell": {"a": 3.71, "c": 27.546}, "sites": [["Yb", "6c", 0, 0, 0.1157], ["O", "6c", 0, 0, 0.1968], ["Cl", "6c", 0, 0, 0.3872]], "relaxed_in": "r²SCAN+rVV10", "starting_structure": "a calculated one from the Materials Project"}}, "values": {"exfoliation_energy_meV_per_Å2": 14.0, "exfoliation_energy_meV_per_atom": 28, "layer_band_gap_eV": 0.69, "layer_gap_is_direct": null, "layer_least_direct_gap_within_one_spin_eV": 0.7, "layer_least_direct_gap_at": "a point near k = (0.06, 0.01)", "layer_band_gap_hse06_eV": 4.48, "layer_band_gap_with_spin_orbit_eV": 0.65, "layer_ionisation_energy_eV": 7.66, "layer_electron_affinity_eV": 6.97, "layer_magnetic_order": "ferromagnetic", "layer_net_moment_μB_per_formula_unit": 1.0, "layer_thickness_between_outermost_nuclei_Å": 6.22, "layer_strain_when_freed_percent": 0.0, "layer_spacing_in_the_crystal_Å": 9.18, "shortest_contact_between_layers_Å": 3.66}, "ground_state": {"method": "r²SCAN+rVV10", "program": "dft", "energy_above_hull_meV_per_atom": 0, "magnetic_order": "ferromagnetic", "kind_of_order_is_decided_in_this_method": false}, "notes_on_the_results": {"notes": ["The layer's gap comes out indirect, with its valence top at a point near k = (0.07, 0.03) and its conduction bottom at Γ, but by under 0.1 eV, too little for the method to settle.", "In HSE06, by the DFT code, at the same positions and without spin–orbit coupling, the layer's gap is 4.48 eV. The crystal's gap in HSE06 is 4.34 eV.", "In the DFT code's r²SCAN+rVV10, the layer's gap is 0.65 eV with spin–orbit coupling and 0.69 eV without. The run with the coupling was started with the spins along the layer's normal.", "The remaining notes are on the crystal's structure and ground state.", "Only estimates put some other structures of this formula higher, so one may still be lower. They rest partly on a stored DFT result in the DFT code's r²SCAN, shifted by a fit to the scale of the DFT code's r²SCAN+rVV10, and partly on a structure that a learned potential relaxed, and DFT didn't.", "The magnetic order is undecided, since the lowest states are too close to rank with confidence.", "The gap depends on the order: in r²SCAN+rVV10 and on the same k-points, another state, with opposed spins and no net moment, has a gap that is 0.08 eV wider."]}, "run_times": {"this_property": ["r²SCAN+rVV10 single point, 5 runs (6 atoms, spin-polarised): from 24 s (81 k-points, cell with vacuum) to 1.7 min (324 k-points) on 4 vCPUs (AMD EPYC), summing to 4.9 min.", "r²SCAN+rVV10 single point (6 atoms, 324 k-points, spin-polarised): 78 s on 16 vCPUs (AMD EPYC).", "r²SCAN+rVV10 relaxation in a fixed cell, 2 runs (6 atoms, 81 k-points, spin-polarised, cell with vacuum): 29 s (5 steps) and 29 s (4 steps) on 16 vCPUs (AMD EPYC).", "r²SCAN+rVV10 single point with band energies, 2 runs (6 atoms, 81 k-points, bands at 79 k-points, spin-polarised, cell with vacuum): 14 to 15 s each on 16 vCPUs (AMD EPYC).", "r²SCAN+rVV10 single point with band energies, 3 runs (6 atoms, spin-polarised, cell with vacuum): from 33 s to 35 s (both of those: 81 k-points, bands at 29 k-points) on 4 vCPUs (AMD EPYC), summing to 1.7 min.", "HSE06 single point with band energies, 2 runs (6 atoms, spin-polarised): 65 s (36 k-points, bands at 3 k-points, cell with vacuum) and 72 s (100 k-points, bands at 4 k-points) on 16 vCPUs (AMD EPYC).", "r²SCAN+rVV10+SOC single point with band energies (6 atoms, 98 k-points, bands at 19 k-points, cell with vacuum): 66 s on 16 vCPUs (AMD EPYC).", "Together these used 2.1 vCPU-hours."]}}